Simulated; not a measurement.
{"material": "P6₃/mmc Tl(0001) on I4/mcm Mo₅Si₃(110)", "family": "joints between two conductors", "design": {"substrate": "Mo5Si3", "film": "Tl", "fit": 1}, "method": "One abrupt interface between two stoichiometric slabs in vacuum, at 0 K, with the film strained to the substrate. Indices are on the axes of each space group's standard setting. Each crystal was relaxed beforehand in r²SCAN+rVV10 in VASP. The learned potential PET-MAD ranked its faces and endings, and with D3 chose the arrangement, and but for magnetic metals and some other magnets set the film's thinning and inner displacements and each slab's far face, which DFT holds as they are. r²SCAN+rVV10 in our DFT code (PAW, 480 eV, dipole correction) relaxed up to 6 Å on each side of the interface, and the same atoms of each slab alone, for up to three pairs of endings. The values are those of the pair with the highest work of separation less the cost of its two cuts, which is the potential's less what the bare slabs gain in DFT.", "check_against_measurements": {"summary": "The works were compared with published values for 30 pairs. The 6 pairs of solid elements, whose values rest on estimated surface energies, were 0.27 J/m² off (root mean square), but the 24 of a metal on a carbide, nitride or boride, mostly measured as liquid drops and then raised by 28% (the median by which the solid metals' calculated surface energies exceed their liquids' measured surface tensions), were 1.3 J/m² too high on average, and their differences hardly beat predicting none (1.15 against 1.26 J/m²). The work functions of 41 faces, nearly all of elements, were 0.31 eV off, and 0.11 eV too low on average. Works between other compounds, and the distance, are unchecked. About a fifth of the library was added after this comparison: most of its magnets, ordered alloys and semimetals, every crystal of over 24 atoms, and those with Pr, Nd or a noble gas.", "properties": {"work of separation": {"bar": "missed, with an error in a change of 1.18 J/m², against a bar of 0.45 and 1.44 for predicting no change", "least_change_taken_as_resolved": "1.45 J/m²"}, "contact potential": {"bar": "missed, with an error in a change of 0.41 eV, against a bar of 0.30 and 0.82 for predicting no change", "least_change_taken_as_resolved": "0.45 eV"}}}, "warnings": ["Nothing tests how far the two crystals would react in time, or whether this interface could be grown. Other faces, endings or oxygen contents can give very different values."], "caution": "Some of these results are doubtful; see the notes after them.", "substrate": {"formula": "Mo5Si3", "space_group": "I4/mcm", "lattice_lengths_A": [9.634, 9.634, 4.892], "face": "(110)", "cells_in_the_ending": 1, "outer_planes_before_relaxing": "Mo₂Si, Mo₂ at 1.0 Å, Mo₂Si₂ at 2.4 Å", "on_the_relaxed_bare_face": "each element's outermost atom lies at a depth of 0.0 Å for Si and 0.2 Å for Mo", "bare_work_function_eV": 4.56}, "film": {"formula": "Tl", "space_group": "P6_3/mmc", "lattice_lengths_A": [3.499, 3.499, 5.533], "face": "(0001)", "cells_in_the_ending": 1, "outer_planes_before_relaxing": "Tl, Tl at 2.8 Å", "note": "The lattice lengths are the unstrained crystal's, and the bare levels the strained film's.", "bare_work_function_eV": 3.54}, "fit": "12 cells of Tl(0001) on 4 of Mo₅Si₃(110), with [11-20] along [1-1-1], in 133.3 Å² and 188 atoms; the film is strained by +4.4% and +0.4% in the plane and −2.4% along its normal", "values": {"work_of_separation_J_per_m2": 1.94, "shortest_distance_across_A": 2.91, "contact_potential_eV": -1.02}, "standard_errors": {}, "definitions": {"work_of_separation_J_per_m2": "The energy to part the interface into two relaxed slabs, with the film still strained.", "shortest_distance_across_A": "The shortest distance between an atom of the substrate and one of the film.", "contact_potential_eV": "The film's work function less the substrate's, on the bare faces that join."}, "search": ["the learned potential PET-MAD, with D3's dispersion, relaxed 30 placings of 3 pairs of endings, and has a work of separation of 1.98 J/m² for this one", "Mo₅Si₃ ends, before relaxing and in one cell of its face, in Mo₂Si, Mo₂ at 1.0 Å, Mo₂Si₂ at 2.4 Å", "Tl ends, before relaxing and in one cell of its face, in Tl, Tl at 2.8 Å"], "other_endings": ["in the same DFT with Mo₅Si₃ ending in Si, Mo₂Si at 1.0 Å, Mo₂ at 2.0 Å (the cut goes through a plane of Si₂, and leaves it partly filled, with Si), which ranks 0.51 J/m² behind: contact potential −1.36 eV and work of separation 1.52 J/m², with a bare work function of 4.90 eV for Mo₅Si₃ and Tl–Si nearest across (its joined cell's furthest atom, of Tl, moved 1.60 Å; less sure, for a rearranged joined cell)", "in the same DFT with Mo₅Si₃ ending in Si₂, Mo₂Si at 1.0 Å, Mo₂ at 2.0 Å, which ranks 0.64 J/m² behind: contact potential −1.35 eV and work of separation 1.29 J/m², with a bare work function of 4.89 eV for Mo₅Si₃ and Tl–Si nearest across (its joined cell's furthest atom, of Tl, moved 0.67 Å)"], "bonding": "shortest distance across 2.91 Å (Tl–Mo, the film's atom first); contacts within 1.17 times their covalent radii and 0.7 Å of both atoms' shortest: Tl–Mo 21.8 per nm² at 2.91–3.40 Å, Tl–Si 3.0 per nm² at 2.93–2.97 Å", "structure": {"cell_A": [[-2.446, 6.812, 0.0], [-17.122, -6.812, 0.0], [0.0, 0.0, 40.32]], "symbols": "Si Si Mo Mo Si Mo Mo Mo Mo Si Si Mo Mo Si Mo Mo Si Si Mo Mo Si Mo Mo Mo Mo Si Si Mo Mo Si Mo Mo Si Si Mo Mo Si Mo Mo Mo Mo Si Si Mo Mo Si Mo Mo Si Si Mo Mo Si Mo Mo Mo Mo Si Si Mo Mo Si Mo Mo Si Si Mo Mo Si Mo Mo Mo Mo Si Si Mo Mo Si Mo Mo Si Si Mo Mo Si Mo Mo Mo Mo Si Si Mo Mo Si Mo Mo Si Si Mo Mo Si Mo Mo Mo Mo Si Si Mo Mo Si Mo Mo Si Si Mo Mo Si Mo Mo Mo Mo Si Si Mo Mo Si Mo Mo Tl Tl Tl Tl Tl Tl Tl Tl Tl Tl Tl Tl Tl Tl Tl Tl Tl Tl Tl Tl Tl Tl Tl Tl Tl Tl Tl Tl Tl Tl Tl Tl Tl Tl Tl Tl Tl Tl Tl Tl Tl Tl Tl Tl Tl Tl Tl Tl Tl Tl Tl Tl Tl Tl Tl Tl Tl Tl Tl Tl", "substrate_atoms": 128, "positions_from_the_learned_potential_A": [[-6.12, 0.0, 7.35], [-8.57, 0.0, 7.35], [-9.79, -2.06, 8.38], [-12.23, 2.07, 8.38], [-9.78, 3.41, 8.37], [-9.79, 1.04, 9.36], [-7.34, -1.03, 9.36], [-11.01, 3.41, 10.76], [-11.01, -3.4, 10.76], [-9.78, -1.11, 10.74], [-12.23, 1.11, 10.74], [-7.34, -1.0, 12.11], [-9.78, 1.0, 12.11], [-9.78, 3.41, 13.01], [-12.23, 2.05, 13.14], [-9.78, -2.05, 13.14], [-8.56, -0.0, 14.14], [-6.12, -0.0, 14.14], [-7.34, -2.04, 15.15], [-9.78, 2.04, 15.14], [-9.79, -3.4, 15.23], [-12.23, 1.01, 16.19], [-9.78, -1.0, 16.21], [-11.0, -3.4, 17.51], [-8.57, -3.4, 17.5], [-7.34, -1.11, 17.54], [-9.78, 1.11, 17.54], [-9.82, -1.01, 18.9], [-12.24, 1.02, 18.86], [-9.77, -3.41, 19.84], [-9.79, 2.13, 19.81], [-7.35, -2.11, 19.82], [-1.23, 0.0, 7.35], [-3.67, 0.0, 7.35], [-7.34, 4.76, 8.38], [-7.34, 2.07, 8.38], [-4.89, 3.41, 8.37], [-4.89, 1.04, 9.36], [-4.89, 5.78, 9.36], [-6.12, 3.41, 10.76], [-8.57, 3.41, 10.76], [-4.89, -1.11, 10.74], [-7.34, 1.11, 10.74], [-4.89, 5.81, 12.11], [-4.89, 1.0, 12.11], [-4.89, 3.41, 13.01], [-7.34, 2.05, 13.14], [-7.34, 4.76, 13.14], [-3.67, -0.0, 14.14], [-1.22, -0.0, 14.14], [-4.89, 4.77, 15.14], [-4.89, 2.04, 15.14], [-7.33, 3.4, 15.23], [-7.34, 1.0, 16.21], [-4.89, -1.01, 16.19], [-8.56, 3.4, 17.5], [-6.13, 3.4, 17.51], [-4.89, 5.69, 17.53], [-4.89, 1.11, 17.53], [-4.87, -1.02, 18.86], [-7.31, 1.01, 18.91], [-7.36, 3.41, 19.84], [-4.9, 2.1, 19.82], [-4.9, 4.69, 19.83], [-15.9, 0.0, 7.35], [-18.35, 0.0, 7.35], [-2.45, 4.76, 8.38], [-2.44, 2.07, 8.38], [-17.12, -3.4, 8.37], [-17.12, -5.78, 9.36], [-17.12, -1.03, 9.36], [-1.22, 3.41, 10.76], [-3.67, 3.41, 10.76], [-2.44, 5.71, 10.74], [-2.45, 1.11, 10.74], [-17.12, -1.0, 12.11], [-17.12, -5.81, 12.11], [-17.12, -3.41, 13.01], [-2.45, 2.05, 13.14], [-2.45, 4.76, 13.14], [-18.34, -0.0, 14.14], [-15.9, -0.0, 14.14], [-17.12, -2.04, 15.14], [-17.12, -4.77, 15.14], [-2.45, 3.41, 15.23], [-2.44, 1.0, 16.19], [-2.44, 5.8, 16.21], [-3.66, 3.4, 17.5], [-1.23, 3.41, 17.5], [-17.13, -1.11, 17.54], [-17.11, -5.71, 17.53], [-2.48, 5.79, 18.9], [-2.45, 1.01, 18.85], [-2.44, 3.39, 19.82], [-17.13, -4.7, 19.81], [-17.13, -2.12, 19.82], [-11.01, 0.0, 7.35], [-13.46, 0.0, 7.35], [-14.68, -2.06, 8.38], [-14.67, -4.75, 8.38], [-12.23, -3.4, 8.37], [-14.68, 1.04, 9.36], [-12.23, -1.03, 9.36], [-13.45, -3.41, 10.76], [-15.9, -3.4, 10.76], [-14.67, -1.11, 10.74], [-14.68, -5.7, 10.74], [-12.23, -1.0, 12.11], [-14.68, 1.0, 12.11], [-12.23, -3.41, 13.01], [-14.68, -4.76, 13.14], [-14.68, -2.05, 13.14], [-13.45, -0.0, 14.14], [-11.01, -0.0, 14.14], [-12.23, -2.04, 15.14], [-12.23, -4.77, 15.14], [-14.67, -3.41, 15.23], [-14.67, -5.81, 16.21], [-14.68, -1.01, 16.19], [-15.89, -3.41, 17.49], [-13.46, -3.41, 17.51], [-12.23, -1.11, 17.53], [-14.67, 1.11, 17.53], [-14.66, -1.02, 18.86], [-14.64, -5.8, 18.89], [-14.69, -3.4, 19.82], [-12.23, -4.69, 19.82], [-12.24, -2.11, 19.82], [-8.18, -2.87, 32.97], [-9.72, -1.44, 30.23], [-8.18, -2.87, 27.55], [-9.3, -1.46, 24.77], [-9.77, 3.4, 22.47], [-11.64, -2.3, 32.97], [-13.19, -0.87, 30.23], [-11.64, -2.3, 27.55], [-13.21, -0.96, 24.6], [-10.97, -2.4, 22.39], [-9.4, 0.54, 32.97], [-10.95, 1.97, 30.23], [-9.4, 0.54, 27.55], [-10.97, 1.63, 24.75], [-8.59, 0.04, 21.56], [-12.86, 1.11, 32.97], [-11.97, -4.28, 30.23], [-12.86, 1.11, 27.55], [-11.72, -4.33, 24.95], [-12.05, 0.74, 21.76], [-13.88, -5.14, 32.97], [-15.43, -3.71, 30.23], [-13.88, -5.14, 27.55], [-15.26, -3.66, 24.96], [-13.61, -4.46, 22.38], [-17.35, -4.57, 32.97], [-1.77, 3.67, 30.23], [-17.35, -4.57, 27.55], [-1.81, 3.78, 24.96], [-17.12, -3.44, 22.45], [-15.11, -1.73, 32.97], [-16.65, -0.31, 30.23], [-15.11, -1.73, 27.55], [-16.68, -0.36, 24.57], [-14.94, -0.76, 21.74], [-18.57, -1.16, 32.97], [-0.55, 0.26, 30.23], [-18.57, -1.16, 27.55], [-0.37, 0.47, 24.55], [-18.31, 0.05, 21.5], [-2.47, -0.6, 32.97], [-4.02, 0.83, 30.23], [-2.47, -0.6, 27.55], [-3.85, 1.04, 24.58], [-2.28, 0.75, 21.73], [-5.93, -0.03, 32.97], [-7.48, 1.4, 30.23], [-5.93, -0.03, 27.55], [-7.59, 1.45, 24.78], [-5.31, -0.54, 21.7], [-3.69, 2.81, 32.97], [-5.24, 4.24, 30.23], [-3.69, 2.81, 27.55], [-5.25, 4.46, 24.96], [-3.37, 4.63, 22.34], [-7.16, 3.38, 32.97], [-6.26, -2.01, 30.23], [-7.16, 3.38, 27.55], [-5.96, -1.67, 24.68], [-6.04, 2.68, 22.4]], "relaxed_positions_A": [[-6.12, 0.0, 7.35], [-8.57, 0.0, 7.35], [-9.79, -2.06, 8.38], [-12.23, 2.07, 8.38], [-9.78, 3.41, 8.37], [-9.79, 1.04, 9.36], [-7.34, -1.03, 9.36], [-11.01, 3.41, 10.76], [-11.01, -3.4, 10.76], [-9.78, -1.11, 10.74], [-12.23, 1.11, 10.74], [-7.34, -1.0, 12.11], [-9.78, 1.0, 12.11], [-9.78, 3.41, 13.01], [-12.23, 2.05, 13.14], [-9.78, -2.05, 13.14], [-8.56, 0.0, 14.14], [-6.12, 0.0, 14.14], [-7.35, -2.04, 15.15], [-9.77, 2.04, 15.15], [-9.79, -3.4, 15.24], [-12.24, 1.0, 16.21], [-9.77, -1.0, 16.22], [-10.99, -3.39, 17.52], [-8.58, -3.41, 17.51], [-7.34, -1.13, 17.54], [-9.78, 1.13, 17.54], [-9.79, -0.98, 18.9], [-12.25, 1.02, 18.84], [-9.76, -3.4, 19.85], [-9.78, 2.14, 19.82], [-7.35, -2.13, 19.82], [-1.23, 0.0, 7.35], [-3.67, 0.0, 7.35], [-7.34, 4.76, 8.38], [-7.34, 2.07, 8.38], [-4.89, 3.41, 8.37], [-4.89, 1.04, 9.36], [-4.89, 5.78, 9.36], [-6.12, 3.41, 10.76], [-8.57, 3.41, 10.76], [-4.89, -1.11, 10.74], [-7.34, 1.11, 10.74], [-4.89, 5.81, 12.11], [-4.89, 1.0, 12.11], [-4.89, 3.41, 13.01], [-7.34, 2.05, 13.14], [-7.34, 4.76, 13.14], [-3.67, 0.0, 14.14], [-1.22, 0.0, 14.14], [-4.9, 4.78, 15.15], [-4.88, 2.04, 15.15], [-7.33, 3.4, 15.25], [-7.35, 1.0, 16.23], [-4.88, -1.0, 16.21], [-8.54, 3.4, 17.52], [-6.13, 3.38, 17.53], [-4.88, 5.67, 17.55], [-4.89, 1.12, 17.53], [-4.87, -1.03, 18.84], [-7.33, 0.98, 18.9], [-7.37, 3.4, 19.86], [-4.88, 2.13, 19.81], [-4.91, 4.65, 19.84], [-15.9, 0.0, 7.35], [-18.35, 0.0, 7.35], [-2.45, 4.76, 8.38], [-2.44, 2.07, 8.38], [-17.12, -3.4, 8.37], [-17.12, -5.78, 9.36], [-17.12, -1.03, 9.36], [-1.22, 3.41, 10.76], [-3.67, 3.41, 10.76], [-2.44, 5.71, 10.74], [-2.45, 1.11, 10.74], [-17.12, -1.0, 12.11], [-17.12, -5.81, 12.11], [-17.12, -3.41, 13.01], [-2.45, 2.05, 13.14], [-2.45, 4.76, 13.14], [-18.34, 0.0, 14.14], [-15.9, 0.0, 14.14], [-17.13, -2.04, 15.15], [-17.11, -4.77, 15.15], [-2.45, 3.41, 15.24], [-2.45, 0.99, 16.21], [-2.43, 5.81, 16.22], [-3.65, 3.42, 17.52], [-1.24, 3.4, 17.51], [-17.12, -1.13, 17.54], [-17.12, -5.69, 17.54], [-2.44, 5.82, 18.9], [-2.46, 1.0, 18.84], [-2.43, 3.39, 19.85], [-17.11, -4.67, 19.79], [-17.14, -2.12, 19.82], [-11.01, 0.0, 7.35], [-13.46, 0.0, 7.35], [-14.68, -2.06, 8.38], [-14.67, -4.75, 8.38], [-12.23, -3.4, 8.37], [-14.68, 1.04, 9.36], [-12.23, -1.03, 9.36], [-13.45, -3.41, 10.76], [-15.9, -3.4, 10.76], [-14.67, -1.11, 10.74], [-14.68, -5.7, 10.74], [-12.23, -1.0, 12.11], [-14.68, 1.0, 12.11], [-12.23, -3.41, 13.01], [-14.68, -4.76, 13.14], [-14.68, -2.05, 13.14], [-13.45, 0.0, 14.14], [-11.01, 0.0, 14.14], [-12.24, -2.04, 15.15], [-12.22, -4.77, 15.15], [-14.67, -3.41, 15.24], [-14.68, -5.81, 16.22], [-14.67, -0.99, 16.21], [-15.88, -3.4, 17.51], [-13.47, -3.42, 17.52], [-12.23, -1.13, 17.53], [-14.67, 1.14, 17.54], [-14.66, -1.01, 18.84], [-14.67, -5.81, 18.89], [-14.69, -3.4, 19.85], [-12.22, -4.66, 19.83], [-12.24, -2.14, 19.8], [-8.19, -2.79, 33.03], [-9.74, -1.36, 30.29], [-8.19, -2.79, 27.61], [-9.38, -1.46, 24.86], [-9.72, 3.39, 22.51], [-11.66, -2.22, 33.03], [-13.21, -0.8, 30.29], [-11.66, -2.22, 27.61], [-13.29, -0.91, 24.63], [-10.96, -2.48, 22.4], [-9.42, 0.62, 33.03], [-10.96, 2.04, 30.29], [-9.42, 0.62, 27.61], [-11.02, 1.6, 24.75], [-8.62, 0.01, 21.57], [-12.88, 1.18, 33.03], [-11.98, -4.2, 30.29], [-12.88, 1.18, 27.61], [-11.76, -4.22, 25.05], [-11.99, 0.64, 21.73], [-13.9, -5.06, 33.03], [-15.45, -3.63, 30.29], [-13.9, -5.06, 27.61], [-15.3, -3.68, 25.04], [-13.63, -4.42, 22.43], [-17.37, -4.49, 33.03], [-1.79, 3.74, 30.29], [-17.37, -4.49, 27.61], [-1.78, 3.71, 25.03], [-17.1, -3.43, 22.48], [-15.12, -1.65, 33.03], [-16.67, -0.23, 30.29], [-15.12, -1.66, 27.61], [-16.67, -0.34, 24.67], [-15.02, -0.65, 21.73], [-18.59, -1.09, 33.03], [-0.57, 0.34, 30.29], [-18.59, -1.09, 27.61], [-0.39, 0.38, 24.66], [-18.32, 0.07, 21.52], [-2.49, -0.52, 33.03], [-4.03, 0.91, 30.29], [-2.49, -0.52, 27.61], [-3.81, 0.97, 24.65], [-2.22, 0.66, 21.72], [-5.95, 0.05, 33.03], [-7.5, 1.47, 30.29], [-5.95, 0.05, 27.61], [-7.58, 1.5, 24.84], [-5.36, -0.44, 21.69], [-3.71, 2.89, 33.03], [-5.26, 4.31, 30.29], [-3.71, 2.89, 27.61], [-5.23, 4.39, 25.06], [-3.32, 4.58, 22.37], [-7.17, 3.46, 33.03], [-6.28, -1.93, 30.29], [-7.17, 3.45, 27.61], [-5.98, -1.61, 24.74], [-6.04, 2.75, 22.42]], "largest_force_eV_per_A": 0.034}, "notes_on_the_results": {"warnings": ["The joined cell has rearranged, moving an atom of Tl in Tl by 1.7 Å, and another search could end elsewhere."]}, "run_times": ["structure search with the learned potential PET-MAD and D3 (188 atoms): 341 s on 16 vCPUs (AMD EPYC).", "r²SCAN+rVV10 relaxation of a slab in our DFT code, 7 runs (60 to 188 atoms): 184 to 903 s each on 16 vCPUs (Intel Xeon).", "r²SCAN+rVV10 single point of a slab in our DFT code, 3 runs (188 atoms): 271 to 440 s each on 60 vCPUs (Intel Xeon).", "r²SCAN+rVV10 single point of a slab in our DFT code, 4 runs (60 to 128 atoms): 175 to 554 s each on 16 vCPUs (AMD EPYC, Intel Xeon)."]}